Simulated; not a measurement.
{"formula": "MgPd5Au2", "space_group": "Pbam", "property": "Bader charges", "method": {"name": "r²SCAN, with Bader's analysis of the density", "program": "our DFT code", "known_error": "In our tests on over 100 crystals, our DFT code's and VASP's mean charges of an element differed by 0.01 e in the median, and by about 0.3 e at most, in perchlorates, where our DFT code's match a calculation with all the electrons."}, "notes": ["Sites are numbered by element in the order of the structure's list, and are given only where an element's atoms differ by 0.05 e or more.", "A Bader charge is not an oxidation state: in a salt it's usually smaller, and in an alloy it also counts how the atoms share the space.", "Our own script averages the atoms' charges, and gives any maximum of the density on a bond between two like atoms of a non-metal or metalloid to those atoms.", "Electrons between the atoms, as in an electride, count as an atom's unless the density has a maximum there.", "The values leave out spin–orbit coupling."], "structure": {"cell": {"a": 5.59, "b": 11.194, "c": 4}, "sites": [["Mg", "2a", 0, 0, 0], ["Pd", "2c", 0, 0.5, 0], ["Pd", "4g", 0.0067, 0.2487, 0], ["Pd", "4h", 0.2433, 0.8766, 0.5], ["Au", "4h", 0.2444, 0.6256, 0.5]], "relaxed_in": "r²SCAN", "starting_structure": "a calculated one from the Open Quantum Materials Database"}, "values": {"mean_charges_e": {"Mg": 1.63, "Pd": -0.16, "Au": -0.41}, "charges_of_unlike_sites_e": {"Pd1": -0.19, "Pd2": -0.1, "Pd3": -0.21}, "mean_basin_volumes_Å3": {"Mg": 5.4, "Pd": 16.4, "Au": 18.9}}, "ground_state": {"method": "r²SCAN", "program": "our DFT code", "energy_above_hull_meV_per_atom": 0, "magnetic_order": "none"}, "run_times": {"this_property": ["Our DFT code, r²SCAN single point with Bader charges (16 atoms, 378 k-points): 12 s on 16 vCPUs (AMD EPYC)."]}}